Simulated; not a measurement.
{"formula": "Sc2FeSi2", "space_group": "C2/m", "property": "vacancy", "of": {"defect": "Fe vacancy", "charge": 0}, "method": {"name": "r²SCAN supercell, relaxed in a fixed cell", "program": "dft", "known_error": "In 25 pure metals the vacancy's energy was 0.3 eV from the measured one on average and up to 1.1 eV off; no alloy or metallic compound was checked, and of magnetic compounds only two oxides, whose O vacancies were 0.3 and 0.9 eV too high."}, "notes": ["It is in an antiferromagnetic supercell of 60 atoms that repeats every 10.3 Å.", "In the compound the chemical potential of Fe is at most its element's, and wherever it is lower, the vacancy costs less by as much.", "The remaining notes are on the crystal's structure and ground state.", "r²SCAN can give a metal moments that are too large, or that the real one lacks, and can choose the wrong order."], "caution": "The crystal's structure or ground state is in some doubt; see the notes after the results.", "structure": {"cell": {"a": 9.896, "b": 3.986, "c": 9.471, "beta": 118.22}, "sites": [["Sc", "4i", 0.0028, 0, 0.3282], ["Sc", "4i", 0.1859, 0, 0.1066], ["Fe", "4i", 0.2741, 0, 0.633], ["Si", "4i", 0.3556, 0, 0.4347], ["Si", "4i", 0.4893, 0, 0.1219]], "relaxed_in": "r²SCAN", "starting_structure": "a calculated one from the Materials Project"}, "values": {"formation_energy_with_its_atom_put_in_its_element_eV": 1.42, "the_same_with_no_atom_moved_eV": 1.54, "element_as": "ferromagnetic bcc Fe (space group Im-3m)", "change_of_net_moment_muB": 2.4}, "ground_state": {"method": "r²SCAN", "program": "dft", "energy_above_hull_meV_per_atom": 0, "magnetic_order": "antiferromagnetic"}, "notes_on_the_results": {"notes": ["Relaxing moves the nearest atoms: 4 Si by between 0.07 Å inwards and 0.08 Å outwards.", "A learned potential (PET-OMat) gave DFT its first guess, and found no other low minimum by pushing the atoms around this vacancy.", "The remaining notes are on the crystal's structure and ground state.", "In its magnetic order, a distortion shifts atoms by up to 0.03 Å, which is averaged out in the structure that is given."]}, "run_times": {"this_property": ["The learned potential PET-OMat, relaxations of a supercell with a vacancy (59 atoms, 1 defect position): 32 s on 16 vCPUs (AMD EPYC).", "r²SCAN relaxation in a fixed cell, 2 runs (3×3×3 k-mesh, spin-polarised, 4 steps): 2.8 min (60 atoms) and 3.2 min (59 atoms) on 16 vCPUs (AMD EPYC).", "r²SCAN single point, 4 runs (spin-polarised): from 16 s (20 atoms, 81 k-points) to 12 min (59 atoms, 180 k-points) on 16 vCPUs (AMD EPYC), summing to 18 min.", "Together these used 6.6 vCPU-hours.", "Its runs, timed or not, include those on the perfect crystal, but not any shared ones behind its element's energy."]}}